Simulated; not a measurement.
{"formula": "Ba2CaWN4", "space_group": "Fddd", "property": "band gap", "method": {"name": "HSE06, without phonons or spin–orbit coupling, but for the values that name the coupling", "program": "dft", "known_error": "In our tests on 150 semiconductors to which it gave 1 to 4 eV, HSE06 missed the measured gap by 0.3 eV on average, and was up to about 1 eV too narrow in ionic ones."}, "notes": ["HSE06's band edges were sought on its k-mesh, at points where the ground state's bands lie at or near their edges, and where its own levels pointed to a narrower gap. So a place that symmetry doesn't fix is usually taken from those bands, and is only rough.", "The change that spin–orbit coupling makes to the gap is from HSE06 made self-consistent with it.", "Coordinates of k are in the reciprocal axes of the conventional cell.", "The remaining notes are on the crystal's structure and ground state.", "A real form can lie above another if it is made at high pressure or temperature. DFT can also misrank two forms, as r²SCAN puts rutile above anatase, and hcp Co above bcc."], "structure": {"origin_choice": 2, "cell": {"a": 10.842, "b": 11.998, "c": 17.967}, "sites": [["Ba", "16e", 0.3049, 0.125, 0.125], ["Ba", "16g", 0.125, 0.125, 0.5133], ["Ca", "16g", 0.125, 0.125, 0.2859], ["W", "16f", 0.125, 0.3825, 0.125], ["N", "32h", 0.0147, 0.0261, 0.3828], ["N", "32h", 0.1163, 0.2919, 0.2093]], "relaxed_in": "r²SCAN", "starting_structure": "a measured one from the Crystallography Open Database"}, "values": {"band_gap_eV": 2.87, "gap_type": "indirect, but nearly direct", "valence_top_at": "near k = (0.8, 0, 0)", "conduction_bottom_at": "Γ", "least_direct_gap_eV": 2.9, "least_direct_gap_at": "near k = (0.8, 0, 0)", "band_gap_with_spin_orbit_eV": 2.87, "least_direct_gap_with_spin_orbit_eV": 2.9}, "ground_state": {"method": "r²SCAN", "program": "dft", "energy_above_hull_meV_per_atom": 12, "band_gap_eV": 2.29, "band_gap_with_spin_orbit_eV": 2.29, "magnetic_order": "none"}, "notes_on_the_results": {"notes": ["The remaining notes are on the crystal's structure and ground state.", "The crystal lies 12 meV per atom above another structure of this formula, one built by analogy with a form of Ba₂CaMoN₄, in space group Pbca."]}, "run_times": {"this_property": ["HSE06 single point with band energies (32 atoms, 3×3×3 k-mesh, bands at 2 k-points): 39 s on 32 vCPUs (AMD EPYC).", "HSE06 single point with band energies (32 atoms, 9 k-points, bands at 1 k-point): 31 s on 16 vCPUs (AMD EPYC).", "HSE06+SOC single point with band energies (32 atoms, 9 k-points, bands at 1 k-point): 2.6 min on 32 vCPUs (AMD EPYC).", "Together these used 1.9 vCPU-hours."]}}